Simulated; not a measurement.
{"formula": "Cs2SnIBr5", "space_group": "I4mm", "property": "band gap", "method": {"name": "HSE06, without phonons or spin–orbit coupling, but for the values that name the coupling", "program": "dft", "known_error": "In our tests on 31 oxides and halides of Zn, Cd, Ga, In, Ge, Sn or Sb, HSE06's gap was nearly always narrower than the measured one, by 0.55 eV on average."}, "notes": ["The change that spin–orbit coupling makes to the gap is from HSE06 made self-consistent with it."], "structure": {"cell": {"a": 7.784, "c": 10.842}, "sites": [["Cs", "4b", 0, 0.5, 0], ["Sn", "2a", 0, 0, 0.2497], ["I", "2a", 0, 0, 0.511], ["Br", "2a", 0, 0, 0.008], ["Br", "8c", 0.2392, 0.2392, 0.2501]], "relaxed_in": "r²SCAN+rVV10", "starting_structure": "a calculated one from the Alexandria database"}, "values": {"band_gap_eV": 1.79, "gap_type": "direct", "valence_top_at": "Γ", "conduction_bottom_at": "Γ", "least_direct_gap_eV": 1.79, "band_gap_with_spin_orbit_eV": 1.57, "least_direct_gap_with_spin_orbit_eV": 1.57}, "measured": ["Measured on Cs2SnIBr5 (alloy, Fm-3m): band gap 2.36 eV (film, optical absorption edge).", "Measured on Cs2SnIBr5 (alloy, Fm-3m): optical gap 2.36 eV (film, UV-vis-NIR absorption edge)."], "ground_state": {"method": "r²SCAN+rVV10", "program": "dft", "energy_above_hull_meV_per_atom": 7, "band_gap_eV": 1.17, "band_gap_with_spin_orbit_eV": 0.98, "magnetic_order": "none"}, "run_times": {"this_property": ["HSE06 single point with band energies (9 atoms, 75 k-points, bands at 5 k-points): 41 s on 16 vCPUs (Intel Xeon).", "HSE06 single point (9 atoms, 16 k-points): 11 s on 16 vCPUs (Intel Xeon).", "HSE06+SOC single point (9 atoms, 16 k-points): 40 s on 16 vCPUs (AMD EPYC).", "Together these used 25 vCPU-minutes."]}}